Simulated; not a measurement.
{"material": "amorphous Si₈₄Ca₉B₇ oxide", "family": "silicate glasses and oxynitrides", "design": {"base": "Si", "second": "Ca", "second_percent": 9, "third": "B", "third_percent": 7, "fourth": null, "fourth_percent": 0, "nitrogen": 0}, "nominal_atomic_percent": {"B": 2.43, "Ca": 3.13, "O": 65.22, "Si": 29.22}, "method": "One cell of this glass, which learned potentials quenched from the melt and DFT then relaxed. One cell's values scatter about the glass's. Springs kept the hot anions from pairing. So fast a quench leaves more disorder than a real glass has, and the composition may really crystallise or unmix. VASP then calculated the cells in r²SCAN+rVV10 at one k-point, without spin. A cell counts as relaxed if no force is over 0.15 eV/Å. A learned potential proposes how the ions follow a strain or a field, and directions in which it slides are pinned. That can leave one cell's modulus a fifth too high. The moduli are Voigt's averages, an upper bound. Neighbours are counted within 1.32 times the cation's usual distance to its three nearest anions, and their means are over the cations. The mean bond length averages each kind of bond's median. The formation energy is from the elements' crystals and molecules, whose runs had their own cutoff and k-meshes, with no correction. The electrons' responses are plain r²SCAN's. The spectrum is of independent electrons on a finer mesh, with the empty bands raised by HSE06's shift. Tauc's line is fitted where α is 30,000 to 200,000 per cm, and no gap is given where it ends well below the cells' lowest transitions. The index is at 633 nm, from ε∞ in a finite field, with that spectrum's dispersion.", "check_against_measurements": {"summary": "Against measurements on dense films and bulk glasses of oxides and oxynitrides, this method's mean error, and its root-mean-square error in a change, were: density 1% low and 5% (45 cases); Young's modulus 18% low and 21% (29 cases); index 1% high and 3% (34 cases); dielectric constant κ 3% low and 37% (76 cases); Tauc gap 13% low and 23% (31 cases, and 1 with no value). Over amorphous materials of all sorts, they were 1% high and 2% for 50 bond lengths, and 1% high and 13% for 53 coordination numbers. No formation energy or thermal conductivity was compared.", "properties": {"density": {"bar": "met", "least_change_taken_as_resolved": "12%"}, "Young's modulus": {"bar": "missed, with an error in a change of 21% (23% among films), against a bar of 11% and 64% for predicting no change", "least_change_taken_as_resolved": "26%"}, "refractive index": {"bar": "missed, with an error in a change of 4.1% among films, against a bar of 3.5% and 19% for predicting no change", "least_change_taken_as_resolved": "7%"}, "dielectric constant κ": {"bar": "missed, with an error in a change of 37% (45% among films), against a bar of 15% and 90% for predicting no change", "least_change_taken_as_resolved": "57%"}, "Tauc gap": {"bar": "missed, with an error in a change of 23%, against a bar of 9% and 39% for predicting no change", "least_change_taken_as_resolved": "26%"}, "mean bond length": {"bar": "missed, with an error in a change of 2.7% among films, against a bar of 2% and 22% for predicting no change", "least_change_taken_as_resolved": "4%"}, "mean coordination number": {"bar": "missed, with an error in a change of 13% (15% among films), against a bar of 10% and 69% for predicting no change", "least_change_taken_as_resolved": "17%"}}}, "atoms_in_the_cell": {"B": 2, "Ca": 4, "O": 65, "Si": 29}, "density_g_per_cm3": 2.519, "youngs_modulus_gpa": 77.884, "mean_coordination": 4.229, "mean_bond_length_angstrom": 1.75, "formation_energy_ev_per_atom": -2.982, "bulk_modulus_gpa": 48.806, "shear_modulus_gpa": 31.557, "failures": [], "structure_from_the_learned_potential": {"cubic_cell_side_angstrom": 11.042, "positions_angstrom": {"B": [[6.197, 1.004, 6.518], [5.424, 4.739, 4.303]], "Ca": [[4.257, 6.684, 6.902], [6.61, 0.139, 9.967], [5.124, 8.164, 1.385], [8.356, 9.305, 1.738]], "O": [[5.997, 5.581, 7.337], [10.802, 4.648, 6.409], [5.585, 1.975, 9.845], [1.974, 5.942, 5.71], [9.654, 2.791, 7.876], [1.218, 8.598, 0.772], [4.927, 1.464, 6.576], [3.299, 5.488, 8.742], [0.018, 2.316, 10.642], [2.266, 10.875, 1.6], [8.927, 1.09, 9.826], [0.152, 10.812, 0.011], [7.813, 9.235, 6.062], [4.079, 4.933, 4.648], [3.282, 9.176, 5.624], [5.973, 3.519, 4.523], [4.108, 6.825, 11.008], [9.838, 1.488, 1.632], [7.064, 1.421, 5.553], [3.183, 2.649, 8.033], [10.926, 3.166, 3.306], [1.264, 9.458, 7.262], [10.297, 5.418, 2.163], [5.503, 8.918, 8.905], [3.155, 7.25, 3.769], [1.17, 4.042, 1.047], [1.03, 10.188, 4.749], [3.099, 8.176, 8.973], [7.382, 6.98, 9.124], [8.657, 5.24, 7.794], [7.723, 0.303, 0.866], [5.808, 3.763, 0.839], [6.935, 8.052, 2.845], [4.356, 9.442, 3.051], [6.935, 4.503, 9.622], [4.064, 10.102, 10.797], [7.956, 9.531, 8.82], [1.465, 6.562, 10.351], [9.817, 8.597, 7.081], [7.969, 5.516, 0.802], [2.457, 0.62, 6.39], [0.245, 0.82, 8.615], [0.014, 8.602, 9.427], [3.789, 10.85, 8.36], [10.849, 10.015, 2.422], [8.272, 2.54, 3.47], [0.667, 6.872, 7.624], [2.33, 0.981, 10.312], [3.611, 3.598, 10.5], [10.511, 7.064, 5.294], [6.619, 0.091, 7.452], [1.711, 5.063, 3.291], [8.226, 2.989, 0.364], [10.204, 4.833, 10.605], [9.569, 9.217, 4.345], [1.336, 3.994, 9.318], [6.162, 5.738, 3.769], [5.363, 7.835, 5.039], [6.912, 8.792, 0.037], [10.126, 0.804, 4.154], [9.176, 0.252, 7.297], [8.393, 3.685, 5.742], [8.033, 7.044, 5.073], [10.01, 7.288, 0.379], [4.253, 1.522, 0.996]], "Si": [[6.969, 8.437, 9.531], [0.181, 8.403, 7.833], [7.405, 2.826, 4.812], [9.776, 2.029, 3.148], [9.568, 5.745, 0.752], [4.049, 8.559, 4.291], [7.99, 10.186, 7.309], [0.729, 0.966, 10.136], [10.663, 10.332, 4.017], [0.395, 6.125, 6.201], [2.733, 5.781, 4.276], [8.726, 1.465, 0.43], [4.866, 2.715, 11.034], [9.376, 4.089, 6.946], [4.031, 9.507, 9.231], [7.168, 5.54, 8.388], [3.036, 6.723, 9.883], [2.929, 3.878, 9.08], [3.282, 0.37, 0.457], [0.403, 7.726, 10.719], [3.586, 1.173, 7.424], [7.207, 4.208, 0.134], [9.73, 1.281, 8.395], [0.898, 10.094, 1.253], [2.018, 10.144, 6.016], [6.693, 7.234, 4.192], [0.452, 3.865, 10.648], [0.499, 4.41, 2.476], [9.145, 8.165, 5.58]]}}, "structure_relaxed_by_dft": {"cubic_cell_side_angstrom": 11.031, "positions_angstrom": {"B": [[6.193, 1.001, 6.51], [5.418, 4.728, 4.286]], "Ca": [[4.262, 6.721, 6.907], [6.582, 0.131, 9.958], [5.13, 8.152, 1.388], [8.334, 9.343, 1.76]], "O": [[5.991, 5.601, 7.322], [10.794, 4.634, 6.385], [5.569, 1.971, 9.838], [1.979, 5.948, 5.712], [9.637, 2.787, 7.864], [1.232, 8.59, 0.779], [4.925, 1.47, 6.577], [3.299, 5.49, 8.725], [0.016, 2.318, 10.634], [2.256, 10.873, 1.618], [8.912, 1.087, 9.812], [0.15, 10.798, 0.014], [7.792, 9.209, 6.07], [4.071, 4.919, 4.623], [3.293, 9.168, 5.625], [5.973, 3.508, 4.496], [4.125, 6.827, 10.984], [9.824, 1.463, 1.623], [7.062, 1.409, 5.543], [3.175, 2.643, 8.03], [10.925, 3.151, 3.285], [1.267, 9.437, 7.254], [10.271, 5.404, 2.157], [5.499, 8.898, 8.908], [3.157, 7.251, 3.769], [1.168, 4.053, 1.035], [1.038, 10.155, 4.736], [3.087, 8.17, 8.966], [7.387, 6.966, 9.13], [8.653, 5.24, 7.776], [7.682, 0.321, 0.861], [5.804, 3.764, 0.837], [6.941, 8.049, 2.847], [4.358, 9.445, 3.038], [6.927, 4.491, 9.598], [4.056, 10.091, 10.798], [7.954, 9.518, 8.824], [1.472, 6.548, 10.355], [9.801, 8.582, 7.088], [7.949, 5.524, 0.79], [2.454, 0.615, 6.385], [0.249, 0.821, 8.607], [0.032, 8.6, 9.426], [3.795, 10.838, 8.356], [10.828, 9.997, 2.422], [8.266, 2.524, 3.452], [0.659, 6.849, 7.635], [2.33, 0.977, 10.309], [3.604, 3.606, 10.491], [10.513, 7.064, 5.295], [6.615, 0.091, 7.453], [1.694, 5.079, 3.291], [8.231, 3.0, 0.364], [10.186, 4.836, 10.584], [9.55, 9.211, 4.357], [1.331, 3.996, 9.296], [6.154, 5.733, 3.757], [5.366, 7.828, 5.033], [6.909, 8.787, 0.052], [10.127, 0.8, 4.152], [9.171, 0.242, 7.285], [8.376, 3.678, 5.729], [8.03, 7.021, 5.078], [10.007, 7.286, 0.379], [4.244, 1.533, 1.007]], "Si": [[6.97, 8.422, 9.537], [0.182, 8.387, 7.833], [7.399, 2.809, 4.794], [9.773, 2.016, 3.136], [9.549, 5.748, 0.744], [4.056, 8.561, 4.282], [7.981, 10.169, 7.311], [0.729, 0.966, 10.131], [10.653, 10.313, 4.019], [0.401, 6.113, 6.202], [2.731, 5.78, 4.273], [8.705, 1.468, 0.423], [4.855, 2.717, 11.03], [9.366, 4.081, 6.928], [4.027, 9.497, 9.231], [7.166, 5.538, 8.374], [3.039, 6.717, 9.872], [2.926, 3.881, 9.066], [3.278, 0.373, 0.473], [0.412, 7.717, 10.717], [3.583, 1.173, 7.42], [7.199, 4.208, 0.125], [9.721, 1.277, 8.381], [0.894, 10.084, 1.26], [2.02, 10.128, 6.011], [6.696, 7.219, 4.188], [0.446, 3.869, 10.626], [0.497, 4.41, 2.468], [9.135, 8.149, 5.585]]}}, "run_times": ["melt and quench on the learned potential PET-MAD-S 1.6 (with VASP's single points, to correct its pressure), 6 runs (98 to 101 atoms): 6,092 to 7,517 s each on 4 vCPUs (AMD EPYC).", "r²SCAN+rVV10 relaxation in VASP, 6 runs (98 to 101 atoms): 353 to 697 s each on 16 vCPUs (AMD EPYC).", "r²SCAN response to a field in VASP, 4 runs (98 to 101 atoms): 986 to 2,125 s each on 16 vCPUs (AMD EPYC, Intel Xeon).", "r²SCAN+rVV10 force constants in VASP, 4 runs (98 to 101 atoms): 463 to 660 s each on 16 vCPUs (AMD EPYC, Intel Xeon).", "r²SCAN+rVV10 elastic constants in VASP, 6 runs (98 to 101 atoms): 767 to 1,673 s each on 16 vCPUs (AMD EPYC, Intel Xeon).", "HSE06 levels in VASP, 4 runs (98 to 101 atoms): 127 to 193 s each on 16 vCPUs (AMD EPYC, Intel Xeon).", "r²SCAN optical spectrum in VASP, 4 runs (98 to 101 atoms): 477 to 754 s each on 16 vCPUs (AMD EPYC).", "r²SCAN response to a field in VASP (again, by damped steps, as the Born charges had missed their sum rule) (98 atoms): 1,098 s on 16 vCPUs (Intel Xeon)."]}